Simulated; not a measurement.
{"formula": "HfZrTiNi3PdAs4", "space_group": "Pm", "property": "Bader charges", "method": {"name": "r²SCAN, with Bader's analysis of the density", "program": "our DFT code", "known_error": "In our tests on over 100 crystals, our DFT code's and VASP's mean charges of an element differed by 0.01 e in the median, and by about 0.3 e at most, in perchlorates, where our DFT code's match a calculation with all the electrons."}, "notes": ["Sites are numbered by element in the order of the structure's list, and are given only where an element's atoms differ by 0.05 e or more.", "A Bader charge is not an oxidation state: in a salt it's usually smaller, and in an alloy it also counts how the atoms share the space.", "Our own script averages the atoms' charges, and gives any maximum of the density on a bond between two like atoms of a non-metal or metalloid to those atoms.", "Electrons between the atoms, as in an electride, count as an atom's unless the density has a maximum there.", "The values leave out spin–orbit coupling."], "structure": {"cell": {"a": 6.336, "b": 3.768, "c": 7.364, "beta": 91.03}, "sites": [["Hf", "1a", 0, 0, 0], ["Zr", "1b", 0.0694, 0.5, 0.373], ["Ti", "1b", 0.5695, 0.5, 0.5004], ["Ni", "1a", 0.3957, 0, 0.2437], ["Ni", "1a", 0.8916, 0, 0.6276], ["Ni", "1b", 0.6864, 0.5, 0.1225], ["Pd", "1b", 0.1663, 0.5, 0.7515], ["As", "1a", 0.3051, 0, 0.5598], ["As", "1a", 0.7654, 0, 0.3136], ["As", "1b", 0.3127, 0.5, 0.0676], ["As", "1b", 0.7556, 0.5, 0.804]], "relaxed_in": "r²SCAN", "starting_structure": "a calculated one from the Open Quantum Materials Database"}, "values": {"mean_charges_e": {"Hf": 1.72, "Zr": 1.58, "Ti": 1.43, "Ni": -0.17, "Pd": -0.49, "As": -0.93}, "charges_of_unlike_sites_e": {"As1": -0.93, "As2": -1.21, "As3": -0.85, "As4": -0.72}, "mean_basin_volumes_Å3": {"Hf": 13.6, "Zr": 13.4, "Ti": 10.3, "Ni": 13.1, "Pd": 17.7, "As": 20.4}}, "ground_state": {"method": "r²SCAN", "program": "our DFT code", "energy_above_hull_meV_per_atom": 32, "magnetic_order": "none"}, "run_times": {"this_property": ["Our DFT code, r²SCAN single point with Bader charges (11 atoms, 480 k-points): 44 s on 16 vCPUs (Intel Xeon)."]}}